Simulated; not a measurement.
{"material": "amorphous Bi₇₀Al₃₀ oxide", "family": "optical oxide films and glasses", "design": {"base": "Bi", "second": "Al", "second_percent": 30, "third": null, "third_percent": 0, "fourth": null, "fourth_percent": 0}, "nominal_atomic_percent": {"Al": 12.0, "Bi": 28.0, "O": 60.0}, "method": "One cell of this glass, which learned potentials quenched from the melt and DFT then relaxed. One cell's values scatter about the glass's. Springs kept the hot anions from pairing. So fast a quench leaves more disorder than a real glass has, and the composition may really crystallise or unmix. VASP then calculated the cells in r²SCAN+rVV10 at one k-point, without spin. A cell counts as relaxed if no force is over 0.15 eV/Å. A learned potential proposes how the ions follow a strain or a field, and directions in which it slides are pinned. That can leave one cell's modulus a fifth too high. The moduli are Voigt's averages, an upper bound. Neighbours are counted within 1.32 times the cation's usual distance to its three nearest anions, and their means are over the cations. The mean bond length averages each kind of bond's median. The formation energy is from the elements' crystals and molecules, whose runs had their own cutoff and k-meshes, with no correction. The electrons' responses are plain r²SCAN's. The spectrum is of independent electrons on a finer mesh, with the empty bands raised by HSE06's shift. Tauc's line is fitted where α is 30,000 to 200,000 per cm, and no gap is given where it ends well below the cells' lowest transitions. The index is at 633 nm, from ε∞ in a finite field, with that spectrum's dispersion.", "check_against_measurements": {"summary": "Against measurements on dense films and bulk glasses of oxides and oxynitrides, this method's mean error, and its root-mean-square error in a change, were: density 1% low and 5% (45 cases); Young's modulus 18% low and 21% (29 cases); index 1% high and 3% (34 cases); dielectric constant κ 3% low and 37% (76 cases); Tauc gap 13% low and 23% (31 cases, and 1 with no value). Over amorphous materials of all sorts, they were 1% high and 2% for 50 bond lengths, and 1% high and 13% for 53 coordination numbers. No formation energy or thermal conductivity was compared.", "properties": {"density": {"bar": "met", "least_change_taken_as_resolved": "12%"}, "Young's modulus": {"bar": "missed, with an error in a change of 21% (23% among films), against a bar of 11% and 64% for predicting no change", "least_change_taken_as_resolved": "26%"}, "refractive index": {"bar": "missed, with an error in a change of 4.1% among films, against a bar of 3.5% and 19% for predicting no change", "least_change_taken_as_resolved": "7%"}, "dielectric constant κ": {"bar": "missed, with an error in a change of 37% (45% among films), against a bar of 15% and 90% for predicting no change", "least_change_taken_as_resolved": "57%"}, "Tauc gap": {"bar": "missed, with an error in a change of 23%, against a bar of 9% and 39% for predicting no change", "least_change_taken_as_resolved": "26%"}, "mean bond length": {"bar": "missed, with an error in a change of 2.7% among films, against a bar of 2% and 22% for predicting no change", "least_change_taken_as_resolved": "4%"}, "mean coordination number": {"bar": "missed, with an error in a change of 13% (15% among films), against a bar of 10% and 69% for predicting no change", "least_change_taken_as_resolved": "17%"}}}, "atoms_in_the_cell": {"Al": 12, "Bi": 28, "O": 60}, "density_g_per_cm3": 7.27, "youngs_modulus_gpa": 55.517, "mean_coordination": 4.75, "mean_bond_length_angstrom": 2.158, "formation_energy_ev_per_atom": -1.871, "bulk_modulus_gpa": 45.806, "shear_modulus_gpa": 21.386, "failures": [], "structure_from_the_learned_potential": {"cubic_cell_side_angstrom": 11.969, "positions_angstrom": {"Al": [[2.787, 4.26, 0.18], [3.505, 1.346, 0.828], [8.741, 11.29, 8.296], [11.091, 0.888, 7.665], [9.664, 7.247, 1.362], [11.465, 2.11, 3.122], [6.938, 9.473, 6.576], [10.134, 11.911, 10.859], [2.603, 3.249, 3.13], [10.333, 5.607, 6.974], [0.772, 11.656, 1.098], [10.581, 8.413, 8.065]], "Bi": [[0.96, 1.564, 10.559], [1.78, 10.822, 8.085], [1.654, 5.927, 9.833], [8.851, 10.931, 1.658], [7.796, 9.039, 10.67], [5.156, 4.748, 3.346], [9.821, 8.656, 4.69], [4.208, 8.094, 8.481], [4.031, 9.647, 11.521], [9.678, 5.898, 10.516], [4.84, 2.983, 9.593], [1.098, 3.624, 7.14], [8.846, 0.924, 4.927], [0.023, 4.908, 1.761], [7.171, 6.079, 7.776], [3.576, 10.013, 4.96], [1.733, 8.206, 2.143], [5.144, 11.768, 7.646], [9.107, 2.886, 0.942], [5.731, 5.912, 11.057], [6.084, 2.946, 6.164], [0.312, 11.524, 4.636], [8.627, 4.387, 4.16], [5.588, 0.866, 3.191], [6.807, 0.783, 11.503], [8.978, 2.807, 8.777], [11.723, 9.067, 11.236], [1.421, 7.272, 6.258]], "O": [[6.391, 4.895, 5.126], [3.034, 4.474, 1.892], [3.646, 3.848, 4.436], [9.422, 0.744, 0.405], [5.663, 8.391, 10.889], [1.057, 4.603, 11.903], [9.678, 7.224, 7.141], [7.215, 10.611, 0.212], [0.088, 5.477, 7.311], [2.844, 8.357, 10.316], [9.89, 10.138, 11.425], [6.518, 0.984, 5.317], [8.551, 0.02, 9.912], [9.815, 5.458, 1.504], [9.492, 4.858, 8.364], [11.332, 2.627, 7.624], [9.753, 9.9, 8.305], [6.787, 3.188, 8.272], [9.401, 0.561, 7.198], [0.204, 8.603, 7.287], [0.1, 0.53, 2.47], [7.63, 0.385, 2.669], [2.049, 0.767, 8.992], [2.568, 6.553, 7.973], [7.148, 10.796, 7.777], [8.54, 7.516, 0.026], [11.318, 1.382, 4.814], [3.606, 8.787, 1.471], [11.187, 2.951, 1.358], [6.164, 2.908, 3.077], [2.924, 11.468, 6.373], [4.152, 10.375, 8.822], [1.691, 3.896, 9.122], [11.819, 11.83, 11.578], [5.488, 0.919, 9.846], [0.19, 11.733, 6.896], [3.479, 5.41, 10.989], [5.378, 10.142, 6.119], [1.728, 8.846, 4.118], [11.024, 0.73, 9.444], [8.011, 9.409, 5.238], [5.115, 0.641, 0.892], [11.276, 7.556, 0.647], [3.263, 1.755, 2.516], [9.239, 8.264, 2.7], [9.651, 2.565, 3.349], [5.348, 5.824, 8.982], [10.379, 10.681, 4.294], [9.312, 3.475, 10.813], [0.855, 3.284, 3.325], [10.124, 5.158, 5.311], [6.054, 3.72, 11.073], [8.239, 2.98, 5.762], [7.76, 6.456, 9.806], [3.314, 2.664, 11.621], [3.067, 8.666, 6.507], [0.775, 9.908, 1.339], [6.589, 8.065, 7.544], [10.77, 7.689, 9.692], [2.225, 0.289, 0.317]]}}, "structure_relaxed_by_dft": {"cubic_cell_side_angstrom": 11.768, "positions_angstrom": {"Al": [[2.702, 4.209, 0.177], [3.37, 1.284, 0.95], [8.603, 10.985, 8.161], [10.873, 0.813, 7.465], [9.452, 7.103, 1.331], [11.305, 2.146, 3.053], [6.761, 9.214, 6.373], [10.004, 11.669, 10.682], [2.533, 3.322, 3.157], [10.205, 5.521, 6.773], [0.78, 11.381, 1.076], [10.579, 8.24, 7.909]], "Bi": [[0.842, 1.813, 10.264], [1.76, 10.676, 8.037], [1.584, 5.811, 9.578], [8.732, 10.672, 1.64], [7.602, 8.926, 10.501], [5.013, 4.904, 3.371], [9.813, 8.444, 4.601], [4.226, 7.856, 8.282], [3.923, 9.688, 11.592], [9.543, 5.772, 10.293], [4.774, 3.039, 9.324], [1.092, 3.443, 6.91], [8.691, 0.946, 4.787], [11.758, 4.968, 1.751], [7.043, 5.811, 7.559], [3.488, 9.803, 4.742], [1.832, 8.028, 1.985], [5.081, 11.564, 7.42], [8.975, 2.83, 0.901], [5.707, 5.872, 10.918], [5.889, 2.942, 5.9], [0.361, 11.323, 4.496], [8.46, 4.422, 3.994], [5.487, 0.801, 3.188], [6.71, 0.845, 11.272], [8.831, 2.697, 8.541], [11.665, 8.891, 11.081], [1.524, 7.033, 5.985]], "O": [[6.203, 5.062, 5.167], [3.006, 4.484, 1.871], [3.454, 4.075, 4.478], [9.35, 0.72, 0.416], [5.441, 8.175, 10.661], [1.004, 4.642, 11.655], [9.608, 7.163, 6.925], [6.979, 10.433, 0.266], [0.146, 5.324, 7.128], [2.273, 8.415, 11.148], [9.669, 9.955, 11.355], [6.454, 0.896, 5.331], [8.384, 11.726, 9.753], [9.526, 5.329, 1.629], [9.337, 4.783, 8.151], [11.036, 2.567, 7.39], [9.762, 9.712, 8.3], [6.616, 3.313, 8.051], [9.187, 0.464, 7.045], [0.399, 8.435, 7.105], [0.119, 0.572, 2.375], [7.527, 0.497, 2.634], [1.975, 0.949, 8.716], [2.647, 6.222, 7.721], [7.023, 10.409, 7.684], [8.296, 7.362, 0.044], [11.207, 1.415, 4.742], [3.708, 8.98, 1.849], [11.06, 2.956, 1.292], [5.943, 2.943, 3.401], [2.871, 11.215, 6.269], [4.043, 10.15, 8.609], [1.516, 3.728, 8.98], [11.758, 11.576, 11.286], [5.409, 0.932, 9.602], [0.18, 11.454, 6.743], [3.461, 5.28, 10.756], [5.365, 10.068, 5.78], [1.621, 8.573, 4.055], [10.769, 0.782, 9.249], [7.942, 9.026, 5.165], [5.065, 0.813, 0.95], [11.085, 7.246, 0.604], [3.162, 1.789, 2.624], [9.08, 8.171, 2.63], [9.505, 2.613, 3.264], [5.256, 5.649, 8.818], [10.186, 10.534, 4.212], [9.301, 3.346, 10.553], [0.804, 3.381, 3.348], [10.034, 5.169, 5.077], [5.961, 3.58, 10.921], [8.069, 3.031, 5.638], [7.624, 6.401, 9.575], [2.949, 2.515, 11.519], [3.301, 8.28, 6.219], [0.54, 9.657, 1.43], [6.148, 7.802, 7.236], [10.823, 7.345, 9.433], [2.446, 11.62, 0.628]]}}, "run_times": ["melt and quench on the learned potential PET-MAD-S 1.6 (with VASP's single points, to correct its pressure), 6 runs (100 atoms): 8,873 to 10,159 s each on 4 vCPUs (AMD EPYC).", "r²SCAN+rVV10 relaxation in VASP, 6 runs (100 atoms): 693 to 2,883 s each on 16 vCPUs (AMD EPYC).", "r²SCAN response to a field in VASP, 3 runs (100 atoms): 1,567 to 6,655 s each on 16 vCPUs (AMD EPYC, Intel Xeon).", "a step, with no result, 3 runs: 2,841 to 4,967 s each on 16 vCPUs (AMD EPYC).", "r²SCAN+rVV10 elastic constants in VASP, 6 runs (100 atoms): 782 to 1,727 s each on 16 vCPUs (AMD EPYC, Intel Xeon).", "HSE06 levels in VASP, 4 runs (100 atoms): 198 to 328 s each on 16 vCPUs (AMD EPYC).", "r²SCAN optical spectrum in VASP, 4 runs (100 atoms): 393 to 1,004 s each on 16 vCPUs (AMD EPYC, Intel Xeon).", "r²SCAN response to a field in VASP, with no result: 9,756 s on 16 vCPUs (AMD EPYC)."]}